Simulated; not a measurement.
{"material": "amorphous SiO₂/largely crystalline HfO₂ with an oxide layer of 75% W and 25% Y", "family": "dipole layers between amorphous silica and largely crystalline hafnia", "design": {"dopant": "Y", "codopant": "W", "share": 75}, "added_cations_1e14_per_cm2": {"W": 5.44, "Y": 1.81}, "method": "Learned potentials made this structure. NEP89 quenched the two films, and PET-MAD relaxed them, and then, with every mass set to 25 u, melted the middle of the stack at 5000 K, held it at 3200 K for 4.5 ps, cooled it to 1400 K in 9 ps and then to 100 K, and relaxed it. r²SCAN at 500 eV (PAW, Γ point, dipole correction) then relaxed it for up to 12 steps, towards 0.12 eV/Å. Atoms tagged 0 stayed where the potentials put them, and those tagged 2 moved as one body. The undoped stacks' and crystalline oxides' values were calculated beforehand in the DFT code, with the same PAW files. A threshold shift is the vacuum step of a blank, which is the same stack with a layer of HfO₂, less this stack's.", "check_against_measurements": "This method missed its check: for six elements, differences between mean shifts were 0.32 V off, where 0.25 was allowed and predicting no change gives 0.44. That supports a large change's direction, and not its size. The other quantities are unchecked. No measured shift was compared for W. Measured with Y alone, in other stacks: −0.14 V for 0.1 nm of its oxide, and −0.22 V for 0.7 nm (Zheng et al., IEEE Transactions on Electron Devices, 2022).", "limits": "There is no silicon channel, gate metal or fixed charge, and the layer was put at the interface by hand. The potentials have no explicit long-range electrostatics. PET-MAD's energies favour large dipoles more than r²SCAN's do, so it probably exaggerates differences between layers. The slab's free faces can set its gap. The melt's height is fixed by an assumed volume for each oxide, which the added thickness mostly repeats.", "note": "This is one small glass. Its step scatters from glass to glass by 0.6 to 1.2 V, depending on the layer, so only the mean of many is a prediction. A state's shares are as the DFT code divides it among the atoms, and another division would give other shares.", "zero_of_the_shifts": "The blank only adds HfO₂ to HfO₂, which should shift nothing, yet its vacuum step lies 0.26 ± 0.05 V from that of the stack with no layer, for an unknown cause. So the zero of these shifts is unsure by about that much, and those from the blank were mostly more negative than the measured ones. This layer's mean shift is negative from the blank and positive from the stack with no layer, so the calculation doesn't show which way it moves a threshold.", "threshold_shift_of_all_cells_V": {"mean": -0.235, "standard_error": 0.076, "cells": 127, "mean_from_the_stack_with_no_layer": 0.027}, "r2SCAN": {"vacuum_step_hafnia_less_silica_eV": 0.159, "slab_gap_eV": 2.625, "highest_filled_state_shares": {"O": 0.94, "Si": 0.0, "Hf": 0.06, "W": 0.0, "Y": 0.0}, "lowest_empty_state_shares": {"O": 0.39, "Si": 0.02, "Hf": 0.01, "W": 0.56, "Y": 0.03}, "threshold_shift_V": -1.798, "largest_force_left_eV_per_angstrom": 0.784, "dopants": {"W": {"effective_coordination_number": 4.37, "oxygen_bond_angstrom": 1.828, "share_of_its_oxygens_on_Si": 0.24, "share_of_its_oxygens_on_Hf": 0.45}, "Y": {"effective_coordination_number": 6.0, "oxygen_bond_angstrom": 2.315, "share_of_its_oxygens_on_Si": 0.33, "share_of_its_oxygens_on_Hf": 0.17}}, "Si_O_Si_bridges": 43, "oxygens_on_one_Si": 9, "O_O_bonds": 0}, "HSE06_on_that_structure": {"vacuum_step_hafnia_less_silica_eV": 0.146, "slab_gap_eV": 3.675}, "structure_from_the_learned_potentials": {"cell_angstrom": [10.5, 10.5, 30.0], "elements": "O O Si O Si O Si O O O O Si O Si O O Si O O O O O O Si O O O O Si O O O Si Si Si O O Si O O Si O Si O O Si Si O O Si O Si Si O Si Si O O O O O O O O O O O Si O O Si Si O O Hf Hf O O O Hf Hf O O O O Hf Hf O Hf O Hf Hf O O O O O O O Hf Hf O O O O O O O O O Hf Hf O O O Hf Hf O O Hf O Hf O O O O Hf O Hf Hf O Hf Hf O O O O O Hf O Hf O O O O O O W O O O O W O W O O O O O O Y O W O W W O O O Y O O", "tags": "00001100111011010101000000110000100001011011001110101111010001100100101011122122111212212221211121221111211112211212122221222111222112221212122111111111111111111111111111111", "positions_angstrom": [[2.664, 7.051, 7.279], [5.564, 3.476, 7.75], [6.219, 0.589, 6.78], [2.446, 10.055, 8.69], [3.857, 5.384, 10.92], [8.672, 1.716, 10.288], [6.163, 3.412, 6.25], [1.375, 8.033, 5.246], [5.6, 8.468, 11.638], [7.148, 7.149, 10.072], [0.383, 5.222, 10.318], [8.824, 4.387, 7.068], [3.624, 7.904, 13.556], [5.593, 2.894, 11.255], [7.292, 1.156, 7.892], [1.363, 2.937, 9.707], [5.41, 6.345, 5.756], [3.957, 6.6, 9.832], [6.736, 7.254, 5.447], [0.147, 9.628, 10.178], [0.376, 8.959, 7.497], [8.032, 5.595, 7.748], [9.531, 3.603, 8.308], [0.558, 3.048, 8.33], [3.46, 4.846, 8.328], [6.916, 9.828, 6.046], [4.683, 5.968, 12.146], [7.217, 9.929, 10.046], [0.179, 8.973, 5.899], [4.008, 6.889, 5.062], [3.392, 2.081, 8.35], [5.607, 4.732, 5.432], [1.112, 3.952, 10.938], [7.649, 8.38, 6.238], [3.836, 6.4, 8.206], [9.908, 4.815, 5.927], [5.872, 1.86, 5.783], [9.398, 1.972, 11.762], [5.21, 6.528, 7.355], [1.535, 7.633, 9.518], [7.604, 3.993, 13.102], [7.77, 8.082, 7.848], [4.966, 7.484, 12.738], [9.593, 7.023, 9.236], [9.162, 8.438, 5.6], [3.307, 0.58, 7.728], [8.089, 6.857, 8.776], [8.398, 2.601, 12.846], [1.689, 2.958, 17.83], [0.934, 4.253, 5.822], [8.365, 5.367, 13.273], [4.21, 3.451, 8.614], [7.387, 0.977, 9.562], [4.606, 3.886, 10.248], [1.104, 9.133, 8.949], [7.096, 8.557, 10.959], [0.987, 2.714, 5.2], [2.524, 4.621, 11.458], [1.383, 4.032, 7.351], [1.86, 5.415, 5.188], [4.829, 0.07, 7.476], [0.158, 3.04, 11.857], [2.256, 1.235, 13.785], [2.594, 0.757, 6.273], [7.766, 3.491, 6.268], [6.62, 3.983, 11.776], [0.278, 0.039, 5.392], [2.464, 6.873, 5.659], [6.08, 1.788, 10.206], [0.528, 1.597, 7.582], [0.317, 6.819, 10.219], [1.073, 1.298, 6.052], [7.582, 3.61, 21.056], [8.707, 3.454, 16.457], [8.884, 5.259, 20.75], [2.489, 8.717, 24.517], [1.018, 8.72, 23.124], [2.429, 10.321, 21.25], [8.989, 8.728, 22.916], [2.491, 1.715, 24.517], [8.89, 8.641, 20.8], [10.068, 6.959, 21.221], [2.225, 8.868, 19.061], [1.343, 10.468, 24.938], [7.592, 7.027, 21.112], [2.49, 5.213, 24.515], [10.406, 3.466, 23.402], [7.42, 5.9, 15.98], [7.743, 5.218, 24.501], [3.788, 6.966, 24.887], [5.153, 6.967, 23.411], [3.621, 1.634, 20.785], [3.787, 10.466, 24.892], [7.745, 10.408, 20.849], [4.993, 0.115, 20.983], [4.83, 5.455, 19.353], [8.99, 1.717, 22.919], [4.874, 8.673, 19.226], [1.022, 5.216, 23.118], [5.151, 10.467, 23.414], [3.515, 5.414, 20.872], [4.758, 3.482, 21.318], [4.3, 2.674, 19.129], [2.415, 7.001, 21.002], [3.735, 8.721, 22.931], [7.806, 0.182, 17.554], [7.385, 5.353, 19.223], [2.797, 0.685, 18.771], [5.924, 7.365, 14.067], [6.265, 8.718, 23.118], [5.154, 3.466, 23.411], [1.061, 0.063, 19.795], [10.101, 3.484, 21.254], [6.267, 1.715, 23.125], [6.96, 1.84, 19.466], [10.408, 6.968, 23.4], [3.446, 8.632, 20.801], [9.04, 6.97, 24.869], [6.597, 10.465, 24.936], [7.742, 8.719, 24.503], [8.993, 5.219, 22.916], [6.237, 6.995, 19.663], [1.343, 3.467, 24.938], [9.038, 10.47, 24.88], [3.739, 1.714, 22.931], [2.861, 0.339, 16.263], [3.595, 1.984, 17.414], [10.052, 1.705, 19.285], [7.745, 1.716, 24.507], [10.405, 10.47, 23.404], [3.787, 3.463, 24.887], [6.362, 10.383, 19.27], [8.606, 1.812, 20.799], [6.267, 5.218, 23.117], [6.598, 3.471, 24.932], [1.345, 6.965, 24.932], [4.961, 7.069, 21.307], [9.038, 3.469, 24.872], [3.576, 9.473, 17.675], [3.739, 5.213, 22.931], [6.09, 3.707, 19.584], [1.021, 1.718, 23.122], [6.599, 6.969, 24.931], [10.213, 10.355, 21.311], [8.603, 8.183, 16.306], [9.789, 0.514, 12.299], [1.548, 9.56, 12.57], [10.393, 9.228, 12.167], [10.409, 10.217, 16.47], [4.6, 2.37, 12.401], [7.512, 8.568, 19.033], [0.098, 7.387, 11.698], [9.076, 9.482, 17.409], [4.142, 2.62, 15.457], [4.256, 7.434, 15.387], [5.182, 8.281, 16.644], [10.011, 9.183, 19.009], [6.668, 3.635, 14.412], [1.652, 2.022, 20.494], [4.83, 0.111, 14.161], [2.676, 8.217, 16.018], [1.488, 9.83, 14.904], [5.042, 0.454, 17.758], [7.185, 4.158, 16.142], [8.216, 8.565, 12.118], [0.739, 3.334, 19.34], [3.966, 1.582, 14.007], [6.027, 3.654, 17.419], [10.056, 8.751, 13.926], [4.171, 5.772, 15.752], [8.194, 7.289, 14.261], [1.995, 4.43, 20.075], [10.001, 4.625, 19.048]]}, "structure_after_r2SCAN": {"cell_angstrom": [10.5, 10.5, 30.0], "elements": "O O Si O Si O Si O O O O Si O Si O O Si O O O O O O Si O O O O Si O O O Si Si Si O O Si O O Si O Si O O Si Si O O Si O Si Si O Si Si O O O O O O O O O O O Si O O Si Si O O Hf Hf O O O Hf Hf O O O O Hf Hf O Hf O Hf Hf O O O O O O O Hf Hf O O O O O O O O O Hf Hf O O O Hf Hf O O Hf O Hf O O O O Hf O Hf Hf O Hf Hf O O O O O Hf O Hf O O O O O O W O O O O W O W O O O O O O Y O W O W W O O O Y O O", "tags": "00001100111011010101000000110000100001011011001110101111010001100100101011122122111212212221211121221111211112211212122221222111222112221212122111111111111111111111111111111", "positions_angstrom": [[2.664, 7.051, 7.279], [5.564, 3.476, 7.75], [6.219, 0.589, 6.78], [2.446, 10.055, 8.69], [3.927, 5.395, 10.922], [8.799, 1.688, 10.242], [6.163, 3.412, 6.25], [1.375, 8.033, 5.246], [5.687, 8.495, 11.567], [7.338, 7.186, 10.114], [0.476, 5.221, 10.282], [8.824, 4.387, 7.068], [3.816, 8.071, 13.612], [5.744, 2.988, 11.263], [7.292, 1.156, 7.892], [1.39, 2.939, 9.685], [5.41, 6.345, 5.756], [4.007, 6.605, 9.818], [6.736, 7.254, 5.447], [0.085, 9.648, 10.084], [0.376, 8.959, 7.497], [8.032, 5.595, 7.748], [9.531, 3.603, 8.308], [0.558, 3.048, 8.33], [3.46, 4.846, 8.328], [6.916, 9.828, 6.046], [4.701, 6.039, 12.152], [7.27, 9.958, 9.998], [0.179, 8.973, 5.899], [4.008, 6.889, 5.062], [3.392, 2.081, 8.35], [5.607, 4.732, 5.432], [1.194, 3.956, 10.929], [7.649, 8.38, 6.238], [3.836, 6.4, 8.206], [9.908, 4.815, 5.927], [5.872, 1.86, 5.783], [9.496, 1.993, 11.73], [5.21, 6.528, 7.355], [1.582, 7.667, 9.519], [7.769, 4.169, 12.913], [7.77, 8.082, 7.848], [5.077, 7.551, 12.707], [9.716, 6.957, 9.062], [9.162, 8.438, 5.6], [3.307, 0.58, 7.728], [8.168, 6.863, 8.762], [8.454, 2.698, 12.716], [2.296, 3.6, 17.678], [0.934, 4.253, 5.822], [8.577, 5.517, 13.098], [4.21, 3.451, 8.614], [7.456, 1.011, 9.558], [4.664, 3.908, 10.229], [1.11, 9.14, 8.937], [7.199, 8.621, 10.948], [0.987, 2.714, 5.2], [2.594, 4.632, 11.44], [1.383, 4.032, 7.351], [1.86, 5.415, 5.188], [4.829, 0.07, 7.476], [0.26, 3.052, 11.857], [2.796, 0.99, 13.402], [2.594, 0.757, 6.273], [7.766, 3.491, 6.268], [6.786, 4.176, 11.582], [0.278, 0.039, 5.392], [2.464, 6.873, 5.659], [6.204, 1.869, 10.202], [0.528, 1.597, 7.582], [0.358, 6.808, 10.16], [1.073, 1.298, 6.052], [8.23, 4.059, 20.889], [9.103, 3.623, 16.17], [9.51, 5.744, 20.604], [3.17, 9.227, 24.367], [1.7, 9.23, 22.973], [3.126, 10.847, 20.988], [9.671, 9.238, 22.766], [3.172, 2.225, 24.366], [9.543, 9.119, 20.632], [10.713, 7.461, 21.052], [2.879, 9.345, 18.986], [2.025, 10.978, 24.788], [8.243, 7.492, 20.923], [3.171, 5.723, 24.364], [11.088, 3.976, 23.251], [7.832, 6.094, 15.878], [8.425, 5.729, 24.351], [4.469, 7.476, 24.737], [5.834, 7.478, 23.261], [4.266, 2.133, 20.738], [4.468, 10.976, 24.742], [8.364, 10.871, 20.668], [5.652, 0.613, 20.84], [5.435, 5.908, 19.196], [9.671, 2.228, 22.769], [5.488, 9.106, 19.042], [1.703, 5.726, 22.968], [5.832, 10.977, 23.264], [4.142, 5.901, 20.733], [5.421, 3.969, 21.153], [4.812, 3.017, 18.988], [3.076, 7.497, 20.878], [4.417, 9.231, 22.781], [8.35, 0.571, 17.304], [7.983, 5.774, 19.078], [2.813, 0.993, 17.848], [6.112, 7.381, 13.969], [6.946, 9.229, 22.968], [5.835, 3.977, 23.261], [1.685, 0.532, 19.557], [10.764, 3.95, 21.098], [6.949, 2.226, 22.974], [7.585, 2.287, 19.285], [11.09, 7.478, 23.25], [4.127, 9.11, 20.667], [9.722, 7.481, 24.719], [7.278, 10.976, 24.786], [8.424, 9.229, 24.353], [9.674, 5.73, 22.766], [6.864, 7.44, 19.492], [2.024, 3.978, 24.788], [9.72, 10.98, 24.729], [4.42, 2.224, 22.78], [3.733, 0.351, 15.626], [4.064, 2.383, 17.276], [10.652, 2.269, 19.104], [8.426, 2.226, 24.357], [11.086, 10.98, 23.254], [4.469, 3.973, 24.737], [6.975, 10.846, 19.12], [9.256, 2.28, 20.644], [6.949, 5.729, 22.967], [7.279, 3.981, 24.782], [2.027, 7.475, 24.782], [5.628, 7.553, 21.149], [9.719, 3.979, 24.722], [4.104, 9.807, 17.486], [4.42, 5.724, 22.78], [6.692, 4.141, 19.437], [1.702, 2.229, 22.972], [7.28, 7.48, 24.78], [10.853, 10.862, 21.116], [8.96, 8.446, 16.221], [9.939, 0.565, 12.309], [1.7, 9.478, 12.251], [10.486, 9.263, 12.074], [10.904, 10.349, 16.113], [4.886, 2.515, 12.496], [8.121, 9.031, 18.872], [0.042, 7.392, 11.608], [9.57, 9.803, 17.189], [4.576, 2.764, 15.335], [4.62, 7.549, 15.416], [5.662, 8.487, 16.497], [10.59, 9.668, 18.781], [6.88, 3.891, 14.271], [2.358, 2.41, 20.135], [5.695, 0.255, 13.836], [3.07, 8.353, 16.079], [2.0, 9.793, 14.584], [5.432, 0.839, 17.694], [7.577, 4.348, 15.945], [8.313, 8.712, 12.109], [1.351, 3.857, 19.189], [4.411, 1.404, 14.092], [6.5, 3.938, 17.313], [10.331, 8.758, 13.832], [4.537, 5.915, 15.909], [8.445, 7.442, 14.191], [2.627, 4.85, 20.056], [10.66, 5.193, 18.904]]}, "run_times": ["melt and quench of 2 cells with the learned potential PET-MAD, 64 runs (173 atoms): 2,105 to 6,368 s each on 4 vCPUs (AMD EPYC, Intel Xeon).", "r²SCAN relaxation, 128 runs (173 atoms): 142 to 796 s each on 16 vCPUs (AMD EPYC, Intel Xeon).", "HSE06 single point, 4 runs (173 atoms): 520 to 941 s each on 16 vCPUs (AMD EPYC, Intel Xeon)."]}